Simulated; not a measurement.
{"formula": "LaLuO3", "space_group": "Pnma", "property": "core-level shift in X-ray photoemission", "of": {"line": "O 1s", "reference": "IrO₂, in space group 136"}, "method": {"name": "r²SCAN without spin–orbit coupling, with a core electron taken out of one atom in a supercell of 40 atoms, and the valence electrons relaxed (ΔSCF). Our own script subtracts the reference crystal's result", "program": "VASP 6.6.1, with our DFT code and pydefect 0.10.1 for a charged supercell's images", "known_error": "In our tests on 16 lines of oxides with a gap, 11 shifts were 0.4 to 1.5 eV above the measured ones, by 1.1 on average, and the others, which were Ti's and those of the narrow-gap Bi₂O₂Se, were up to 0.8 below them."}, "notes": ["The hole leaves the supercell charged. The screening part includes a correction of +0.56 eV for its periodic images, with the electrons' permittivity of 4.2 to 4.5 that our DFT code gives in r²SCAN.", "Counted from the valence band's top, as the known error's measurements of such crystals are too, a shift tells as much of that top as of the atom's charge. Counted from the Fermi level, as most spectra are, the line would lie higher by up to that top's real distance from the conduction band. The top is r²SCAN's, whose error differs between kinds of state, so a small shift between two crystals with unlike tops may be the functional's.", "The f states of Lu are treated as ordinary bands, without spin–orbit coupling or a correction for their correlation. If they lie at the valence band's top, the energy, which is counted from there, is less sure than usual.", "The sites of O are numbered as the structure lists them, and a value without a site is the mean over its atoms.", "A positive shift is a higher binding energy than the reference's. The initial-state part is from the level's depth in the ground state, and the screening part is positive where the hole is screened less well than in the reference. Satellites, vibrations and surfaces are left out.", "The level's depth is from the crystal's own cell, and the screening part from two runs of the supercell with the same settings, with the hole and without. There the hole's atom is a species of its own, and the others may have softer PAW files.", "The reference was calculated at its measured structure.", "The remaining notes are on the crystal's structure and ground state.", "The gap in r²SCAN is typically 20 to 30% too narrow, by our tests."], "structure": {"cell": {"a": 6.009, "b": 8.373, "c": 5.818}, "sites": [["La", "4c", 0.0491, 0.25, 0.4856], ["Lu", "4a", 0, 0, 0], ["O", "4c", 0.4498, 0.25, 0.62], ["O", "8d", 0.1963, 0.5637, 0.6947]], "relaxed_in": "r²SCAN", "starting_structure": "a calculated one from the Materials Project"}, "values": {"binding_energy_from_the_valence_band_top_eV": 527.75, "binding_energy_shift_eV": -2.25, "initial_state_part_eV": -3.69, "screening_part_eV": 1.44, "binding_energy_from_the_valence_band_top_by_site_eV": {"O1": 527.74, "O2": 527.76}, "binding_energy_shift_by_site_eV": {"O1": -2.26, "O2": -2.24}, "initial_state_part_by_site_eV": {"O1": -3.69, "O2": -3.69}, "screening_part_by_site_eV": {"O1": 1.43, "O2": 1.44}, "counted_from": "the valence band's top", "reference_counted_from": "the Fermi level"}, "ground_state": {"method": "r²SCAN", "program": "our DFT code", "energy_above_hull_meV_per_atom": 0, "magnetic_order": "none"}, "run_times": {"this_property": ["Our DFT code, r²SCAN DFPT permittivity and Born charges with their ground state (20 atoms, 36 k-points, further k-points of its own for the field's response): 15 s on 16 vCPUs (AMD EPYC).", "pydefect, image-charge correction: 2 s on 4 vCPUs (AMD EPYC).", "Its runs, timed or not, include those on its reference."]}}